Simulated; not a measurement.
{"formula": "CsRbPtTe2", "space_group": "Imm2", "property": "lattice thermal conductivity", "of": {"temperature_K": 300}, "method": {"name": "harmonic phonons by finite displacements in r²SCAN+rVV10", "program": "Our DFT code for the forces and phonopy 4.13 for the interpolation, with our own scripts for the force constants and sums", "known_error": "In our tests of r²SCAN, 11 of 136 crystals with a measured structure had an imaginary mode, and in 7 crystals whose lowest mode was at 20i to 73i cm⁻¹, VASP's lay within 9 cm⁻¹ of it."}, "notes": ["Wavevectors q are in the reciprocal axes of the conventional cell.", "The values leave out spin–orbit coupling.", "The remaining notes are on the crystal's structure and ground state.", "Without spin–orbit coupling, a narrow gap in r²SCAN+rVV10 of a compound of Sb, Te, Hg or Tl can be too wide as well as too narrow."], "structure": {"cell": {"a": 4.017, "b": 8.224, "c": 10.917}, "sites": [["Cs", "2a", 0, 0, 0], ["Rb", "2a", 0, 0, 0.4021], ["Pt", "2b", 0, 0.5, 0.1982], ["Te", "4d", 0, 0.2112, 0.698]], "relaxed_in": "r²SCAN+rVV10", "starting_structure": "a calculated one from the Open Quantum Materials Database"}, "values": {"conductivity_W_per_m_K": null}, "ground_state": {"method": "r²SCAN+rVV10", "program": "our DFT code", "energy_above_hull_meV_per_atom": 7, "magnetic_order": "none"}, "notes_on_the_results": {"notes": ["No conductivity was calculated, since the Boltzmann equation needs every phonon to be real.", "There are imaginary modes at 1 of the 5 wavevectors that were calculated. The lowest calculated mode is 7i cm⁻¹ at the zone-boundary point q = (0, 0, 1). It has 40% of its kinetic energy on Te, 28% on Pt, 22% on Cs and 10% on Rb, and moves the atoms mostly along a. So the crystal would probably distort at 0 K, unless zero-point motion prevents it. Heat can make such a structure stable, which harmonic phonons can't show."]}, "run_times": {"this_property": ["Our DFT code, r²SCAN+rVV10 single point, 11 runs (5 atoms, 128 k-points): 13 to 27 s each on 4 vCPUs (Intel Xeon), summing to 3.5 min.", "Our DFT code, r²SCAN+rVV10 single point, 32 runs (10 atoms, 64 k-points): 6 to 23 s each on 16 vCPUs, summing to 6.7 min.", "Our DFT code, r²SCAN DFPT permittivity and Born charges with their ground state (5 atoms, 96 k-points, 500-point k-mesh for the density and further k-points of its own for the field's response): 1.9 min on 4 vCPUs (Intel Xeon).", "phonopy, phonon spectrum and thermal properties from given force constants (5 atoms): 1 s on 4 vCPUs (AMD EPYC).", "phonopy, phonon density of states from given force constants (5 atoms): 1 s on 4 vCPUs (AMD EPYC).", "Together these used 2.1 vCPU-hours."]}}